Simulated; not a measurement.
{"formula": "La6Co2Ir", "space_group": "P-31m", "property": "orbital make-up of the electronic states", "method": {"name": "r²SCAN+rVV10, with Löwdin's projections of the states", "program": "our DFT code", "known_error": "In our tests on 61 crystals, our DFT code and VASP agreed within 0.05 eV on a centre and 1 point on a share nine times in ten, but another choice of orbitals often changes a share by 10 to 60% of itself, and typically moves a centre by 0.1 eV, or by 0.3 for an early metal's d and 0.7 for a metal's p."}, "notes": ["Our DFT code projects the states on free atoms' orbitals, made orthogonal by Löwdin's method, and our own script averages over energy, so counts and shares are approximate.", "The values leave out spin–orbit coupling.", "The remaining notes are on the crystal's structure and ground state.", "r²SCAN puts the magnetic metals Cr, Fe and Co too low in energy beside many of their compounds, so one that has been made can seem unstable, most of all where that element is among its competing phases."], "caution": "Some of these results are doubtful; see the notes after them.", "structure": {"cell": {"a": 7.095, "c": 6.557}, "sites": [["La", "6k", 0.3433, 0, 0.2244], ["Co", "2c", "1/3", "2/3", 0], ["Ir", "1a", 0, 0, 0]], "relaxed_in": "r²SCAN+rVV10", "starting_structure": "a calculated one from the Alexandria database"}, "values": {"filled_shells": null, "shares_at_the_fermi_level_percent": null}, "ground_state": {"method": "r²SCAN+rVV10", "program": "our DFT code", "energy_above_hull_meV_per_atom": 118, "magnetic_order": "ferromagnetic", "kind_of_order_is_decided_in_this_method": false}, "notes_on_the_results": {"notes": ["A run for this analysis departs from the ground state's: a moment differs by 0.18 μB. So one of the two isn't converged, or they are in different states. For that reason its figures, which follow, don't count as the crystal's values. Filled states per atom, of the shells that this analysis covers, with their centre, and in brackets their mean energies around the 10% and the 90% mark: La 5d, 2.2 electrons at −1.77 eV (−3.25 to −0.29); La 4f, 0.2 electrons at −1.68 eV (−3.13 to −0.31); Co 3d, 8.0 electrons at −1.61 eV (−2.04 to −1.26); Ir 5d, 8.0 electrons at −3.00 eV (−3.39 to −2.08). Energies are from the Fermi level, and states are counted down to −12 eV, or −17 for La 5d. A shell may have gaps between its marks, and a little weight in a distant band can pull either one far out. The d shell of La is wide enough to take in part of its neighbours' states, so its count can be too high. The f shell of La is empty in the free atom, so what is counted in it is mixed in from other states, and depends much on the projection.", "A run for this analysis departs from the ground state's: a moment differs by 0.18 μB. So one of the two isn't converged, or they are in different states. For that reason its figures, which follow, don't count as the crystal's values. States at the Fermi level, per eV and per atom of each element: La 5d 0.828, La 4f 0.067, Co 3d 0.237 and Ir 5d 0.089. So the states there are 67% La 5d, 5% La 4f, 6% Co 3d, 1% Ir 5d and 19% in other orbitals. The d shell of La is wide enough to take in part of its neighbours' states, so its share can be too high. The f shell of La is empty in the free atom, so its share depends much on the projection. All the states, of both spins, per eV and atom: 0.819 at the Fermi level. Below it they average 0.820 over 0.3 eV and 1.092 over 1.5 eV, and above it 0.917 and 1.510. Within 1.5 eV of the Fermi level, and averaged over about 0.1 eV, that density is highest (3.79) at −1.40 eV, and stays above half of that from −2.03 to −1.27 eV, which reaches beyond those 1.5 eV. It is lowest (0.40) at −0.60 eV.", "The remaining notes are on the crystal's structure and ground state.", "The magnetic order is undecided, since no order with opposed spins was tried. DFT often gives a metal weak moments that the real one lacks, so this one's may not be real."]}, "run_times": {"this_property": ["Our DFT code, r²SCAN+rVV10 single point with density of states, 2 runs (9 atoms, 1,210-point k-mesh for the density of states, spin-polarised): 87 s (6×6×6 k-mesh) and 2.8 min (648 k-points) on 16 vCPUs (AMD EPYC)."]}}